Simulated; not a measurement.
{"material": "amorphous Si₅₇B₄₃ oxynitride with 17% N", "nominal_atomic_percent": {"B": 16.26, "N": 10.57, "O": 51.62, "Si": 21.55}, "how_its_cells_were_made": "The learned potential PET-MAD-S 1.6 cooled 6 melts of about 100 atoms (starting temperature 4000 to 4400 K) at 110 to 120 K/ps, with its pressure corrected to DFT's, to 45% of their starting temperature, and then to 300 K in a few ps. VASP, in r²SCAN+rVV10 without spin, then relaxed each glass's atoms and volume at 0 K. Springs kept the hot anions from pairing. So fast a quench leaves more disorder than a real glass has, and the composition may really crystallise or unmix.", "caution": "Some of these results are doubtful; see the notes after them.", "cell": "Number 3 of 6. One cell's values scatter about the glass's.", "atoms_in_the_cell": {"B": 17, "N": 11, "O": 53, "Si": 22}, "structure": {"method": "A learned potential's quench, last relaxed in r²SCAN+rVV10 by our DFT code.", "cubic_cell_side_angstrom": 11.287, "positions_angstrom": {"B": [[0.35, 3.0, 10.73], [7.68, 2.29, 0.87], [8.06, 1.6, 5.62], [2.72, 2.44, 6.87], [11.03, 10.73, 2.63], [2.15, 3.9, 3.03], [1.16, 10.6, 9.76], [6.44, 8.11, 6.71], [10.83, 4.52, 9.1], [10.77, 7.61, 9.25], [0.67, 5.83, 3.42], [2.5, 3.67, 0.47], [4.23, 8.51, 9.86], [8.59, 4.54, 8.46], [3.58, 8.8, 1.08], [4.68, 7.83, 8.09], [10.69, 8.26, 0.45]], "N": [[3.51, 7.58, 8.95], [1.81, 3.0, 10.69], [5.3, 8.88, 8.96], [3.97, 8.9, 11.17], [10.38, 4.18, 5.81], [5.22, 7.27, 6.87], [7.49, 1.61, 2.18], [10.77, 4.18, 10.49], [0.64, 6.96, 8.69], [3.05, 8.61, 2.33], [1.45, 6.94, 3.03]], "O": [[8.02, 4.22, 7.27], [1.59, 9.53, 9.07], [7.63, 10.15, 2.15], [8.29, 7.97, 3.43], [4.98, 1.13, 1.5], [7.27, 7.79, 1.01], [4.06, 5.92, 2.27], [8.47, 5.83, 5.01], [0.72, 8.41, 0.85], [8.74, 3.13, 0.74], [4.2, 1.7, 10.33], [9.79, 5.26, 8.51], [6.37, 9.3, 6.01], [7.88, 9.54, 9.42], [5.4, 2.18, 4.1], [0.35, 3.8, 8.27], [10.61, 5.91, 3.61], [1.53, 2.76, 6.23], [0.43, 9.67, 3.19], [7.56, 7.78, 7.43], [1.29, 4.66, 3.76], [8.66, 5.69, 0.24], [3.86, 2.44, 6.14], [8.68, 10.08, 6.97], [6.73, 2.16, 11.17], [4.81, 4.71, 5.31], [9.99, 8.27, 8.35], [10.4, 7.68, 10.56], [7.45, 5.66, 2.55], [10.96, 1.84, 10.9], [6.16, 6.83, 4.53], [9.81, 11.2, 3.09], [3.2, 3.31, 3.63], [9.01, 1.8, 6.63], [1.97, 0.39, 9.93], [1.87, 3.75, 1.69], [6.44, 11.12, 7.89], [8.14, 4.03, 9.63], [1.84, 8.01, 6.84], [11.18, 10.59, 10.32], [9.73, 8.7, 1.33], [5.59, 3.65, 2.06], [9.17, 0.28, 0.59], [5.94, 11.04, 10.54], [7.34, 0.48, 5.4], [5.94, 5.61, 0.41], [2.75, 2.14, 8.19], [0.3, 0.04, 1.52], [7.93, 2.83, 4.96], [3.61, 6.95, 4.63], [3.73, 4.22, 0.28], [10.69, 6.93, 6.02], [1.39, 5.39, 6.51]], "Si": [[1.27, 8.52, 2.37], [4.9, 6.36, 5.43], [8.24, 8.67, 1.97], [7.33, 6.18, 1.01], [8.57, 8.91, 8.09], [7.59, 6.57, 3.88], [8.9, 3.4, 6.17], [2.69, 1.82, 9.76], [0.58, 3.98, 6.66], [4.34, 3.22, 4.8], [5.43, 1.14, 11.2], [8.5, 0.23, 2.1], [3.17, 7.01, 3.09], [10.07, 5.73, 5.12], [1.98, 8.07, 8.5], [7.2, 10.62, 6.54], [0.73, 6.82, 6.94], [6.37, 10.18, 9.24], [9.1, 4.25, 10.94], [10.73, 0.37, 0.17], [4.83, 4.84, 1.29], [5.85, 2.09, 2.55]]}}, "density": {"method": "The volume that VASP's r²SCAN+rVV10 gave after the learned potential's quench.", "known_error": "It was 4% from the measured density (root mean square) in 45 oxide glasses and dense films.", "g_per_cm3": 2.08}, "thermal_conductivity": {"method": "Calculated by the harmonic theory of Allen and Feldman, in r²SCAN+rVV10 without spin, by our plane-wave PAW DFT code. That relaxed the cell's atoms again at its volume, to 0.003 eV/Å, and found its force constants by perturbation theory, at 500 eV and Γ. They were interpolated to 4×4×4 wavevectors, with the long-ranged forces of the Born charges. A mode's diffusivity sums its couplings to the others by the heat flux, and we gave that sum's delta function a Gaussian's standard deviation of 1.8 meV, which is four spacings of the lower half of the modes. The modes have Bose–Einstein statistics, and the structure is frozen at every temperature. Anharmonicity, the long free paths of sound waves, any electrons' heat and a film's interfaces are left out.", "known_error": "It usually reads low, and it failed its check on films. For about 55 bulk oxide glasses at room temperature, it gave a median 0.8 of the measured value, and 0.65 to 1.1 for eight in ten. About a quarter of those were measured as diffusivities, which we multiplied by our own heat capacities. For 19 oxide and nitride films the median was 0.8 too, but that range was 0.5 to 1.6, and it predicted the changes between one laboratory's films no better than assuming none. In–Zn and In–Ga–Zn oxides read 0.45 to 0.75, and no oxide of Hf or Zr could be checked. Other temperatures are nearly unchecked, and the cold values can be much lower still, as Si₃N₄'s was at 100 K.", "at_300_k_w_per_m_k": 0.685, "along_x_y_and_z_at_300_k_w_per_m_k": [0.753, 0.653, 0.648], "by_temperature_w_per_m_k": {"100 K": 0.322, "150 K": 0.45, "200 K": 0.547, "250 K": 0.624, "300 K": 0.685, "400 K": 0.774, "500 K": 0.833, "600 K": 0.873}}, "dielectric_response": {"method": "Perturbation theory in r²SCAN+rVV10 by our DFT code, on a shifted 2×2×2 mesh, with the ions' part from the harmonic modes at Γ. One soft mode can dominate that part in a cell.", "known_error": "These weren't themselves checked against measurements. In 356 oxide cells both constants were a median 2% above those of a method in VASP, whose static constant erred by about 25% against measured oxides. That one was 1.6 to 1.8 times too high for five of nine films with much La or Zr, and only 0.4 to 0.6 of the four highest measured constants, those of Nb₂O₅, SrTa₂O₆, LaLuO₃ and a bismuth borate.", "electronic_dielectric_constant": 2.29, "static_dielectric_constant": 3.85, "mean_born_charges_e": {"B": 2.1, "N": -1.9, "O": -1.59, "Si": 3.16}}, "notes_on_the_results": {"caution": ["In this cell, as last relaxed in r²SCAN+rVV10 by our DFT code, boron has only two neighbours within 2 Å at 1 of 17 sites. The learned potential's fast quench often leaves such atoms, which a real glass needn't have. In r²SCAN+rVV10, cells with them typically have a harmonic mode at 1,800 to 2,100 cm⁻¹, which cells without them lack."]}, "run_times": ["r²SCAN+rVV10 relaxation, perturbation theory with a field and Allen–Feldman sums in our DFT code (103 atoms): 477 s on 16 vCPUs (AMD EPYC)."]}